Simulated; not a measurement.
{"material": "amorphous Ca₆₄Ti₂₆La₁₀", "nominal_atomic_percent": {"Ca": 64.0, "La": 10.0, "Ti": 26.0}, "how_its_cells_were_made": "The learned potential PET-MAD-S 1.6 cooled 6 melts of about 100 atoms (starting temperature 1600 to 1800 K) at 17 to 20 K/ps, with its pressure corrected to DFT's, to 45% of their starting temperature, and then to 300 K in a few ps. VASP, in r²SCAN at one k-point, without spin, then relaxed each glass's atoms and volume at 0 K. So fast a quench leaves more disorder than a real glass has, and the composition may really crystallise or unmix.", "caution": "Some of these results are doubtful; see the notes after them.", "cell": "Number 6 of 6. One cell's values scatter about the glass's.", "atoms_in_the_cell": {"Ca": 64, "La": 10, "Ti": 26}, "structure": {"method": "A learned potential's quench, relaxed in r²SCAN by VASP.", "cubic_cell_side_angstrom": 15.297, "positions_angstrom": {"Ca": [[2.91, 3.9, 1.51], [3.61, 9.78, 3.35], [12.54, 7.15, 15.04], [7.88, 10.69, 8.43], [10.1, 6.14, 3.34], [11.21, 11.77, 8.92], [12.14, 1.16, 13.4], [7.12, 3.91, 2.04], [11.97, 12.93, 12.55], [10.24, 2.26, 8.67], [9.29, 0.14, 11.42], [2.6, 2.38, 13.34], [10.21, 9.33, 5.76], [8.17, 3.61, 5.91], [10.07, 10.48, 14.85], [14.58, 4.56, 2.24], [12.16, 3.48, 5.42], [0.3, 9.99, 5.24], [6.24, 9.24, 13.81], [8.44, 11.9, 11.77], [2.18, 6.55, 4.6], [5.36, 0.89, 0.47], [0.38, 12.32, 2.49], [9.7, 12.63, 3.05], [2.02, 6.45, 13.94], [8.53, 2.6, 14.1], [2.88, 10.27, 15.02], [12.35, 9.86, 2.54], [8.44, 7.81, 11.22], [1.02, 3.13, 5.01], [7.42, 3.97, 10.31], [4.81, 7.07, 1.12], [13.72, 9.37, 8.29], [12.53, 13.66, 0.83], [6.13, 6.78, 4.51], [2.46, 13.92, 15.24], [5.48, 4.59, 13.6], [6.8, 11.09, 4.98], [8.73, 6.46, 14.87], [14.96, 1.01, 7.39], [15.01, 5.19, 7.55], [11.42, 3.59, 0.85], [14.46, 4.11, 13.64], [14.27, 6.87, 11.12], [13.45, 7.08, 4.87], [0.48, 8.12, 1.66], [5.91, 12.21, 1.38], [7.48, 6.93, 7.8], [13.94, 0.51, 3.62], [4.82, 10.39, 10.35], [10.91, 4.85, 12.11], [8.74, 14.26, 15.0], [11.21, 6.25, 8.41], [14.42, 10.62, 14.28], [15.21, 1.06, 0.21], [4.08, 5.38, 7.6], [13.63, 3.05, 10.13], [9.83, 1.21, 3.07], [5.09, 12.85, 13.08], [7.99, 9.09, 2.2], [1.64, 8.1, 8.46], [11.73, 9.27, 11.69], [4.39, 9.45, 6.95], [4.62, 6.78, 10.88]], "La": [[4.63, 2.87, 4.84], [2.46, 0.56, 3.17], [1.67, 4.46, 10.55], [6.66, 14.88, 3.97], [12.98, 14.66, 9.64], [1.63, 9.33, 11.83], [12.75, 12.3, 5.6], [3.66, 13.1, 4.62], [5.76, 0.77, 11.83], [11.43, 15.11, 6.15]], "Ti": [[14.55, 11.54, 10.84], [9.35, 13.04, 6.2], [3.47, 13.19, 10.25], [1.66, 1.36, 10.12], [8.32, 0.41, 6.45], [2.32, 14.86, 12.08], [0.45, 13.88, 10.44], [2.7, 0.43, 6.15], [15.15, 0.82, 12.03], [15.19, 13.71, 13.08], [1.76, 12.15, 12.11], [4.18, 0.33, 9.16], [1.91, 14.21, 8.13], [14.92, 12.5, 8.03], [1.55, 11.31, 9.43], [0.69, 13.8, 5.63], [9.19, 14.25, 8.57], [5.52, 2.59, 7.87], [7.06, 13.49, 7.19], [6.24, 13.61, 9.81], [2.05, 11.81, 6.9], [4.12, 2.95, 10.2], [2.8, 2.51, 7.91], [7.06, 0.67, 8.83], [4.43, 13.01, 7.81], [5.38, 0.21, 6.68]]}}, "density": {"method": "The volume that VASP's r²SCAN gave after the learned potential's quench.", "known_error": "Against 31 measured amorphous metals it was 3% high on average, and its root-mean-square error in a change was 9%.", "g_per_cm3": 2.41}, "resistivity": {"method": "Calculated by the Kubo–Greenwood formula, in r²SCAN without spin, by our plane-wave PAW DFT code, at 500 eV on a shifted 3×3×3 mesh. The formula's delta function is broadened to a half-width of 0.1 eV at 1/e of its height. The conductivity is averaged over the axes. The structure is VASP's relaxed one, with no thermal motion, so the temperature enters only by the Fermi function. Spin–orbit coupling, localisation beyond the cell, and a real sample's impurities, voids and surfaces are left out.", "known_error": "It narrowly missed our bar on 93 measured amorphous metals with under 40% of Mn, Fe and Co. It was about 10% low on average, and the root-mean-square error of the logarithm was 26% (32% among films), against 53% for one constant. By a split made afterwards, the 71 that are based on transition metals give 21% against 28%, with 83% of clearly different pairs in the right order, where our bar is 85%. All ten that measure over 300 µΩ cm came out at 0.4 to 0.7 of that. Only one of the 93 held nitrogen, and none was a boride or phosphide of an early transition metal.", "cautions": ["Some of these results are doubtful; see the notes after them."], "at_300_k_microohm_cm": 134.0, "at_other_broadenings_microohm_cm": {"0.05 eV": 133.0, "0.2 eV": 138.0, "0.4 eV": 166.0}, "notes_on_the_results": {"cautions": ["In this cell, the program found no broadening at which the conductivity is level at 300 K.", "Among the checked alloys that were calculated at 100 to 200 µΩ cm, one constant did as well as this method (22%), so a small difference from another such alloy may not be real."]}}, "density_of_states": {"method": "Our sums over the same levels, in r²SCAN without spin, by our plane-wave PAW DFT code, each broadened by exp(−x²/s²) with s = 0.15 eV, and counting both spins.", "known_error": "It wasn't checked against measurements. A measured Sommerfeld coefficient is larger than the bare one, by the electrons' coupling to vibrations and spins.", "at_the_fermi_level_per_ev_and_atom": 1.2}, "notes_on_the_results": {"caution": ["Some or all of this alloy's cells have partly unmixed, into domains about as wide as a cell. So the values can depend on the cell's size, and needn't be a uniform glass's."]}, "run_times": ["r²SCAN ground state and Kubo–Greenwood sums in our DFT code (100 atoms): 802 s on 16 vCPUs (AMD EPYC)."]}